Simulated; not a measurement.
{"formula": "HfNb2Mo", "space_group": "P4/mmm", "property": "Bader charges", "method": {"name": "r²SCAN, with Bader's analysis of the density", "program": "our DFT code", "known_error": "In our tests on over 100 crystals, our DFT code's and VASP's mean charges of an element differed by 0.01 e in the median, and by about 0.3 e at most, in perchlorates, where our DFT code's match a calculation with all the electrons."}, "notes": ["A Bader charge is not an oxidation state: in a salt it's usually smaller, and in an alloy it also counts how the atoms share the space.", "Our own script averages the atoms' charges, and gives any maximum of the density on a bond between two like atoms of a non-metal or metalloid to those atoms.", "Electrons between the atoms, as in an electride, count as an atom's unless the density has a maximum there.", "The values leave out spin–orbit coupling."], "structure": {"cell": {"a": 3.25, "c": 6.943}, "sites": [["Hf", "1a", 0, 0, 0], ["Nb", "2h", 0.5, 0.5, 0.2774], ["Mo", "1b", 0, 0, 0.5]], "relaxed_in": "r²SCAN", "starting_structure": "a calculated one from the Alexandria database"}, "values": {"mean_charges_e": {"Hf": 0.64, "Nb": 0.0, "Mo": -0.64}, "mean_basin_volumes_Å3": {"Hf": 17.7, "Nb": 18.4, "Mo": 18.7}}, "ground_state": {"method": "r²SCAN", "program": "our DFT code", "energy_above_hull_meV_per_atom": 58, "magnetic_order": "none"}, "notes_on_the_results": {"notes": ["The remaining notes are on the crystal's structure and ground state.", "Another structure of this formula, one from Alexandria in space group Immm, lies 38 meV per atom below the crystal."]}, "run_times": {"this_property": ["Our DFT code, r²SCAN single point with Bader charges (4 atoms, 2,800 k-points): 21 s on 4 vCPUs (Intel Xeon)."]}}